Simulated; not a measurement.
{"formula": "Zr3N4", "space_group": "I-43d", "property": "point defect", "of": {"defect": "Si on N's site"}, "method": {"name": "DD-RSH-CAM supercell at one k-point, with the atoms held where r²SCAN left them after a search in PBEsol, and corrected for its size", "program": "VASP 6.6.1, with our DFT code for the band gap and the permittivities, and pydefect 0.10.1 for the correction", "known_error": "Four deep acceptors' levels were 0.4 to 1.2 eV deeper than measured."}, "notes": ["Only the nearest neighbours are listed, so longer bonds may be left out.", "The remaining notes are on the crystal's structure and ground state.", "The measured crystal that matches it was made under high pressure, and may be only metastable at normal pressure.", "A real form can lie above another if it is made at high pressure or temperature. DFT can also misrank two forms, as r²SCAN puts rutile above anatase, and hcp Co above bcc."], "caution": "The crystal's structure or ground state is in some doubt; see the notes after the results.", "values": {"host_band_gap_eV": 1.44, "stable_charges": [3, 1, -1], "transition_levels": [{"charges": "+3/+1", "above_valence_band_eV": 0.99, "below_conduction_band_eV": 0.46}, {"charges": "+1/-1", "above_valence_band_eV": 1.28, "below_conduction_band_eV": 0.17}]}, "structure": {"cell": {"a": 6.776}, "sites": [["Zr", "12a", 0.375, 0, 0.25], ["N", "16c", 0.0647, 0.0647, 0.0647]], "relaxed_in": "r²SCAN", "starting_structure": "a measured one from the Crystallography Open Database"}, "ground_state": {"method": "r²SCAN", "program": "our DFT code", "energy_above_hull_meV_per_atom": 61, "magnetic_order": "none"}, "notes_on_the_results": {"notes": ["Charges from +3 to −1 were calculated, in a supercell of 56 atoms whose images lie 9.6 Å apart. There, at one mean-value k-point, away from Γ, VASP relaxed 14 defect structures with PBEsol, and then, with r²SCAN, the best at each charge that the defect held. A relaxation stops, often at its first step in the second functional, once it is predicted to gain under 4 meV more in the first or 8 meV in the second, and that gain is counted. One that runs out of steps may have up to 50 meV left. The size correction (after Kumagai and Oba) uses a static permittivity of 44.", "VASP then ran DD-RSH-CAM on five of the defect's structures and on the perfect cell, with the atoms held. Those are the states that were stable in r²SCAN or might become so, and the hybrid hasn't tested any other charge. The valence-band top is the perfect cell's highest level, moved by r²SCAN's step from its k-point to the true top, and the gap of 1.4 eV is DD-RSH-CAM's by our DFT code. DD-RSH-CAM's share of exact exchange falls from 100% at short range to 9% at long range, which is the inverse of the crystal's electronic permittivity, and is half way between at 0.3 Å. Where a band edge is made of d levels whose shell isn't full, DD-RSH-CAM's gap can be far too wide: by 1 to 3 eV in the monoxides from MnO to NiO (Liu et al., 2020, J. Phys.: Condens. Matter 32, 015502). In our tests it is 0.7 eV too wide in TiO₂, whose shell is empty, and in LiCoO₂, whose cobalt has no moment, it is 6.5 eV where HSE06 gives 4.2.", "As the Fermi level rises through the gap, the defect's charge goes from +3 to +1, then −1. (+3/+1) lies 0.99 eV above the valence-band top and 0.46 eV below the conduction-band bottom. It takes more than one electron at once (negative U), and there the charge +2 lies 0.37 eV higher. (+1/−1) lies 1.28 eV above the valence-band top and 0.17 eV below the conduction-band bottom. It takes more than one electron at once (negative U), and there the charge 0 lies 0.16 eV higher by a hydrogen-like estimate.", "Counting from the valence-band top, the study from r²SCAN's energies, in HSE06's gap of 1.6 eV, has (+3/+1) at 1.05 eV; (+1/−1) at 1.35 eV. That puts (+3/+1) 0.51 eV and (+1/−1) 0.21 eV below HSE06's conduction-band bottom.", "At a charge of −1, it has 6 Zr at 2.46 to 2.51 Å and 4 N at 2.60 to 2.89 Å, where N had 6 Zr at 2.22 to 2.49 Å and 4 N at 2.66 to 2.93 Å. At a charge of +1, it has 3 N at 1.85 to 2.81 Å and 3 Zr at 2.47 to 2.63 Å, where N had 6 Zr at 2.22 to 2.49 Å and 3 N at 2.66 Å (of which 3 Zr are now 2.43 to 2.62 Å away), and lies 0.4 Å off the site. At a charge of +3, it has 2 N at 1.82 Å and 3 Zr at 2.52 to 2.59 Å, where N had 6 Zr at 2.22 to 2.49 Å and 3 N at 2.66 Å (of which 3 Zr are now 2.48 to 2.65 Å away and 1 N is now 2.88 Å away), and lies 0.4 Å off the site, and 2 N atoms have moved 0.6 to 0.7 Å towards the defect's site.", "The remaining notes are on the crystal's structure and ground state.", "The crystal lies 61 meV per atom above another structure of this formula, one from the Materials Project in space group Pnma.", "At its size, the gap in r²SCAN is typically 20 to 40% too narrow, by our tests, and can be under half the real one."]}, "run_times": {"this_property": ["Our DFT code, r²SCAN DFPT permittivity and Born charges with their ground state (14 atoms, 6×6×6 k-mesh, further k-points of its own for the field's response): 17 s on 16 vCPUs (AMD EPYC).", "Our DFT code, RPA@r²SCAN dielectric matrix at one q-point with its ground state (14 atoms, 2×2×2 k-mesh, 649 empty bands, 150 eV screening cutoff): 5 s on 16 vCPUs (AMD EPYC).", "Our DFT code, DD-RSH-CAM single point (14 atoms, 5×5×5 k-mesh): 32 s on 16 vCPUs (Intel Xeon).", "Our DFT code, DD-RSH-CAM's screened stand-in single point with band energies (14 atoms, 5×5×5 k-mesh, bands at 1 k-point): 37 s on 16 vCPUs (Intel Xeon).", "Our DFT code, r²SCAN single point (14 atoms, 4×4×4 k-mesh): 8 s on 4 vCPUs (AMD EPYC).", "Our DFT code, HSE06 single point with band energies (14 atoms, 5×5×5 k-mesh, bands at 1 k-point): 42 s on 16 vCPUs (AMD EPYC).", "Our DFT code, r²SCAN single point with band energies (14 atoms, 5×5×5 k-mesh, bands at 4 k-points): 7 s on 4 vCPUs (AMD EPYC).", "Our DFT code, r²SCAN DFPT Γ-point phonons, permittivity and Born charges with their ground state (14 atoms, 6×6×6 k-mesh, further k-points of its own for the field's response): 42 s on 16 vCPUs (AMD EPYC).", "pydefect, finite-size charge corrections, 19 runs: 2 to 3 s each on 4 vCPUs, summing to 45 s.", "Its runs, timed or not, include those on the perfect crystal, and the semilocal search for the defect's structures."]}}